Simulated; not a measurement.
{"formula": "CsRbIrF6", "space_group": "P312", "property": "electric field gradients and quadrupole couplings", "method": {"name": "r²SCAN", "program": "dft", "known_error": "These runs use the DFT code's usual PAW data, as the ground state did."}, "notes": ["The gradients are for atoms at rest. Vzz is the tensor's principal value of largest size. A coupling is the size of eQVzz/h, for the isotope's tabulated quadrupole moment Q (Stone, IAEA, INDC(NDS)-0833, 2021).", "Spin–orbit coupling is left out, which can move the gradients at and beside Ir. In our tests it moved some heavy elements' by next to nothing, and Bi's in Bi₂Se₃ by over half.", "The gradients are those of the magnetic state, whose order, uneven filling of the orbitals or slight distortion can give a site a gradient or an asymmetry that the structure's symmetry forbids. Where it makes a site's atoms differ, the largest is given. An NQR line leaves out the hyperfine field of that order, which would split it.", "The gradient at Ir depends on how its open d shell is filled, which spin–orbit coupling, left out here, can change. In our tests on four salts of Fe with nearly degenerate d orbitals, the splittings were mostly 1.6 to 3 times too large.", "The remaining notes are on the crystal's structure and ground state.", "The magnetic orders were compared without spin–orbit coupling, which is strong on Ir, and can change which is lowest.", "r²SCAN can choose the wrong magnetic order, or give one to a crystal that really has none."], "caution": "The crystal's structure or ground state is in some doubt; see the notes after the results.", "structure": {"cell": {"a": 6.514, "c": 5.667}, "sites": [["Cs", "1a", 0, 0, 0], ["Rb", "1d", "1/3", "2/3", 0.5], ["Ir", "1f", "2/3", "1/3", 0.5], ["F", "6l", 0.4206, 0.089, 0.6974]], "relaxed_in": "r²SCAN", "starting_structure": "a calculated one from the Alexandria database"}, "values": {"sites": {"Cs": {"Vzz_1e21_V_per_m2": 0.27, "asymmetry": 0.0, "isotope": "133Cs", "quadrupole_coupling_size_MHz": 0.023, "highest_NQR_line_MHz": 0.005}, "Rb": {"Vzz_1e21_V_per_m2": 6.36, "asymmetry": 0.0, "isotope": "87Rb", "quadrupole_coupling_size_MHz": 20.5, "highest_NQR_line_MHz": 10.3}, "Ir": {"Vzz_1e21_V_per_m2": 45.6, "asymmetry": 0.0, "Vzz_axis": "along c", "isotope": "191Ir", "quadrupole_coupling_size_MHz": 900, "highest_NQR_line_MHz": 450}, "F": {"Vzz_1e21_V_per_m2": 16.7, "asymmetry": 0.22}}}, "ground_state": {"method": "r²SCAN", "program": "dft", "energy_above_hull_meV_per_atom": 70, "magnetic_order": "ferromagnetic", "kind_of_order_is_decided_in_this_method": false}, "notes_on_the_results": {"notes": ["By Löwdin's projections in the DFT code, Ir's d orbitals hold 6.71 electrons, and dxy + dx²−y² − (dxz + dyz)/2 − dz² is +0.57, with z along the axis of Vzz. These counts move charge from anions to cations, so they compare only between sites with like neighbours, and to about 0.03 electron. A positive imbalance makes Vzz more positive, but uneven p orbitals, which aren't counted, often outweigh it.", "The gradient at Ir is less sure than the known error says.", "The remaining notes are on the crystal's structure and ground state.", "The magnetic order is undecided, since the lowest states are too close to rank with confidence.", "The gap depends on the order: in r²SCAN and on the same k-points, another state, with opposed spins and no net moment, has a gap that is 0.07 eV wider.", "Without a U, the gap in r²SCAN of a compound with moments on an open d shell can be several times too narrow.", "We don't give the band gap with spin–orbit coupling, which is in doubt."]}, "run_times": {"this_property": ["r²SCAN single point with electric field gradients (9 atoms, 288 k-points, spin-polarised): 46 s on 4 vCPUs (Intel Xeon).", "r²SCAN single point (9 atoms, 288 k-points, spin-polarised): 99 s on 4 vCPUs (Intel Xeon).", "Together these used 9.7 vCPU-minutes."]}}